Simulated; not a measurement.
{"formula": "AgF", "space_group": "Fm-3m", "property": "the optical frequencies, with the atoms that move in each", "method": {"name": "lattice dynamics at Γ, starting from the crystal as relaxed in r²SCAN0", "program": "our DFT code", "run_in": "r²SCAN0", "as_run": ["Our DFT code calculated the vibrations at Γ by perturbation theory in r²SCAN0, for the relaxed crystal."], "in_general": "The harmonic frequencies at the zone centre of the primitive cell are calculated in the ground state's own method and magnetic order, for a metal or an insulator. They leave out the longitudinal shift, anharmonicity and the rest of the zone, so they can't show that a crystal is stable. Against 15 or more crystals' measurements, r²SCAN's and HSE06's highest frequency was typically 2 or 3% off, more if soft. Our DFT code gives the force constants, or VASP the forces on displaced atoms, from which our own scripts take them. The scripts impose the crystal's symmetry and the acoustic sum rule, and find the modes."}, "notes": ["Our DFT code calculated the vibrations at Γ by perturbation theory in r²SCAN0, for the relaxed crystal."], "values": {"lowest_optical_vibration_at_Γ_in_cm⁻¹": 187, "highest_vibration_at_Γ_without_the_longitudinal_shift_in_cm⁻¹": 187}, "structure": {"cell": {"a": 4.921}, "sites": [["Ag", "4a", 0, 0, 0], ["F", "4b", 0.5, 0.5, 0.5]], "relaxed_in": "r²SCAN0", "starting_structure": "a measured one from the Crystallography Open Database"}, "notes_on_the_results": {"notes": ["Optical vibrations at Γ in cm⁻¹: 187 (×3). Its kinetic energy is 85% F and 15% Ag.", "Each element's frequency in cm⁻¹, if one of its atoms moved in every primitive cell, all in step, with the other atoms held, as a root mean square over sites and directions: Ag 73 and F 173. That leaves out the forces between an atom and its own copies, the nearest 3.5 Å away, so an atom that moved alone could be far faster. The root mean square of all the frequencies at Γ, with the three acoustic ones as zero, is 133 cm⁻¹."]}, "run_times": {"this_calculation": ["Our DFT code, r²SCAN0 DFPT Γ-point phonons with their ground state (2 atoms, 11×11×11 k-mesh): 2.0 min on 16 vCPUs (Intel Xeon)."]}}